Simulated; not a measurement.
{"formula": "RbMoCl6", "space_group": "Cm", "property": "magnetic ground state among collinear orders", "method": {"name": "r²SCAN+U+rVV10 (U = 2.7 eV on Mo)", "program": "dft", "known_error": "On oxides and halides with a U in our tests, it told rightly whether a magnet has a net moment or is an antiferromagnet in 158 of 184, missed measured ordered moments by 0.3 μB on average, and gave an order to 10 of 11 that really have none. Its competing phases and elements may have used any of our builds. Put on one zero, their energies agreed within 0.13 meV per atom in nine of ten, but about one magnetic run in fifty ended in another state."}, "notes": ["The moments are spins alone, and a site's is that within a sphere whose radius is about 0.4 of its atom's shortest bond. That holds only a third to three quarters of a 4d or 5d ion's spin.", "A label such as Cl1 counts that element's sites, in the structure's order.", "With a U, an order of the d orbitals can distort a crystal far more than it really does."], "caution": "Some of these results are doubtful; see the notes after them.", "values": {"magnetic_order": "antiferromagnetic", "kind_of_order_is_decided_in_this_method": true, "net_moment_μB_per_formula_unit": 0.0, "site_moments_μB": {"Mo": [0.76, -0.76], "Cl1": [0.04, -0.04], "Cl2": [0.04, -0.04]}, "list_of_orders": [{"order": "the ground state's order (spins opposed in half of the Mo–Mo pairs at 6.64 Å and half at 6.82 Å)", "energy_meV_per_magnetic_atom": -0.9}, {"order": "parallel spins", "energy_meV_per_magnetic_atom": 0}, {"order": "spins opposed in all of the Mo–Mo pairs at 6.64 Å and none at 6.82 Å", "energy_meV_per_magnetic_atom": 0.1}, {"order": "spins opposed in none of the Mo–Mo pairs at 6.64 Å and all at 6.82 Å", "energy_meV_per_magnetic_atom": 0.1}]}, "structure": {"cell": {"a": 11.156, "b": 7.213, "c": 8.031, "beta": 133.89}, "sites": [["Rb", "2a", 0, 0, 0], ["Mo", "2a", 0.4746, 0, 0.6907], ["Cl", "2a", 0.45, 0, 0.3837], ["Cl", "2a", 0.4998, 0, 0.0023], ["Cl", "4b", 0.1813, 0.2675, 0.8745], ["Cl", "4b", 0.2678, 0.2317, 0.5133]], "relaxed_in": "r²SCAN+U+rVV10 (U = 2.7 eV on Mo)", "starting_structure": "a calculated one, made by putting other elements into a structure from the Materials Project or the Crystallography Open Database and relaxing it with the learned potential PET-OMat"}, "ground_state": {"method": "r²SCAN+U+rVV10", "program": "dft", "energy_above_hull_meV_per_atom": 28}, "notes_on_the_results": {"notes": ["By their coarse meshes of k-points, the list's energies can be several meV off.", "The crystal's relaxation began in space group F-43m with 8 atoms in the primitive cell, and didn't keep that symmetry.", "Another structure of this formula, one built by analogy with a form of CsWCl₆, in space group C2/c, lies 26 meV per atom below the crystal.", "Spins are opposed in half of the Mo–Mo pairs at 6.64 Å and in half at 6.82 Å. The spins form alternating (1 1 −1) layers, 5.4 Å apart. In the usual cubic axes of the undistorted crystal, they are (111) layers. With its spins parallel, the net moment is 1.00 μB per formula unit, which counts the spin outside the spheres too.", "This is the lowest state found from nine collinear starts. The list's distances and energies, per Mo, are from rougher runs with fewer k-points, on the structure relaxed from parallel spins. With the full k-points, and relaxed only where that promised a gain, this state lies 0.8 meV per Mo below parallel spins. Relaxing this order promised next to no gain, so its structure is the one to which the parallel start relaxed. The list leaves out further states, from +0.4 up.", "The electrons with a U may settle in several states, and this is the lowest that a search found in this cell. The orbitals with a U have less symmetry than the starting structure, and the atoms were free to follow. A run that starts from free atoms' orbitals, with high parallel spins, ends instead in a metal. That lies 33 meV per atom above the lowest state that a search of the orbitals finds, with both on a starting guess that a learned potential had relaxed and DFT hadn't.", "The gap in r²SCAN+U+rVV10 may be too narrow, but a U on Mo or W can also open a gap in a crystal that is really a metal."]}}